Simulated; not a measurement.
{"formula": "Sr3RhRu2O9", "space_group": "P-3m1", "property": "band gap", "method": {"name": "HSE06, without phonons or spin–orbit coupling", "program": "dft", "known_error": "In our tests HSE06 left no gap in two magnets that are measured to have one of about 1 eV or more."}, "notes": ["The calculation keeps the crystal's symmetry, so it could miss a gap that needs orbitals or charges to order, or atoms to pair.", "Spin–orbit coupling, which is left out, can open a gap in a partly filled 4d or 5d shell.", "The remaining notes are on the crystal's structure and ground state.", "Without a U, r²SCAN can turn an insulating oxide or halide with moments into a metal.", "The ground state leaves out spin–orbit coupling, which is strong on Rh and Ru, and can change or remove the moments, and with them the order and any gap.", "r²SCAN can give a metal moments that are too large, or that the real one lacks, and can choose the wrong order."], "structure": {"cell": {"a": 5.578, "c": 6.842}, "sites": [["Sr", "1a", 0, 0, 0], ["Sr", "2d", "1/3", "2/3", 0.3374], ["Rh", "1b", 0, 0, 0.5], ["Ru", "2d", "1/3", "2/3", 0.8321], ["O", "3e", 0.5, 0, 0], ["O", "6i", 0.168, 0.832, 0.671]], "relaxed_in": "r²SCAN", "starting_structure": "a calculated one from the Alexandria database"}, "values": {"band_gap_eV": 0.0}, "ground_state": {"method": "r²SCAN", "program": "dft", "energy_above_hull_meV_per_atom": 36, "band_gap_eV": 0.0, "magnetic_order": "ferromagnetic"}, "notes_on_the_results": {"notes": ["It isn't counted as a half-metal in HSE06: the majority spin has a gap of 0.98 eV, but the Fermi level lies at or beyond its upper edge."]}, "run_times": {"this_property": ["HSE06 single point with band energies, 2 runs (15 atoms, 100 k-points, bands at 7 k-points, spin-polarised): 68 s to 1.8 min each on 16 vCPUs (AMD EPYC).", "PBEsol+U single point, 7 runs (15 atoms, 18 k-points, spin-polarised): 5 to 12 s each on 4 vCPUs (AMD EPYC), summing to 56 s.", "PBEsol+U search for the lowest filling of the orbitals (15 atoms, 18 k-points, spin-polarised, light settings): 37 s on 4 vCPUs (AMD EPYC).", "Together these used 53 vCPU-minutes."]}}